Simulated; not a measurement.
{"formula": "LaCo2SiP", "space_group": "I4mm", "property": "orbital make-up of the electronic states", "method": {"name": "r²SCAN, with Löwdin's projections of the states", "program": "our DFT code", "known_error": "In our tests on 61 crystals, our DFT code and VASP agreed within 0.05 eV on a centre and 1 point on a share nine times in ten, but another choice of orbitals often changes a share by 10 to 60% of itself, and typically moves a centre by 0.1 eV, or by 0.3 for an early metal's d and 0.7 for a metal's p."}, "notes": ["Our DFT code projects the states on free atoms' orbitals, made orthogonal by Löwdin's method, and our own script averages over energy, so counts and shares are approximate.", "A shell's centre is the mean energy of the middle 80% of its filled states, over all its element's atoms, and its marks are the means around their 10% and 90% points. Its count includes its share of the bonds, so a formally empty shell has one too.", "Energies are from the Fermi level, and states are counted down to −12 eV, or −17 for La 5d, Si 3p and P 3p. A shell may have gaps between its marks, so its centre is a mean and needn't be a level. Weight in a distant band can pull a mark far out, and the centre too.", "Densities of states are of both spins, and are converged to about 5%, except beside narrow peaks and in dips. Those at the Fermi level are averaged over about 0.1 eV, so beside a steep edge they take in its tail.", "The rest of the states lies in shells that aren't named, such as most elements' outer s, or in no orbital, as between the atoms. Most metals' empty p shells aren't projected on, so their neighbours' counts and shares take in part of that weight.", "The d shell of La is wide enough to take in part of the neighbours' states, so its weight in the filled states and at the Fermi level can be too high.", "The f shell of La is empty in the free atom, so its count is mixed in from other states, and its weight in the filled states and at the Fermi level depends much on the projection.", "The remaining notes are on the crystal's structure and ground state.", "r²SCAN puts the magnetic metals Cr, Fe and Co too low in energy beside many of their compounds, so one that has been made can seem unstable, most of all where that element is among its competing phases.", "r²SCAN can give a metal moments that are too large, or that the real one lacks, and can choose the wrong order."], "values": {"filled_shells": {"La 5d": {"electrons_per_atom": 2.4, "centre_eV": -3.06, "lower_mark_eV": null, "upper_mark_eV": -0.4}, "La 4f": {"electrons_per_atom": 0.2, "centre_eV": -2.13, "lower_mark_eV": -5.8, "upper_mark_eV": -0.3}, "Co 3d": {"electrons_per_atom": 8.0, "centre_eV": -2.04, "lower_mark_eV": -4.1, "upper_mark_eV": -0.7}, "Si 3p": {"electrons_per_atom": 2.9, "centre_eV": -3.44, "lower_mark_eV": -6.9, "upper_mark_eV": -1.3}, "P 3p": {"electrons_per_atom": 3.7, "centre_eV": -4.4, "lower_mark_eV": -6.3, "upper_mark_eV": -1.8}}, "states_at_the_fermi_level_per_eV_per_atom": 0.49, "mean_states_per_eV_per_atom_in_ranges_from_the_fermi_level": {"−1.5 to 0 eV": 1.04, "−0.3 to 0 eV": 0.57, "0 to 0.3 eV": 0.44, "0 to 1.5 eV": 0.52}, "shares_at_the_fermi_level_percent": {"Co 3d": 48, "La 5d": 22, "Si 3p": 10, "P 3p": 7, "La 4f": 3, "the rest": 10}, "states_at_the_fermi_level_per_eV_per_atom_of_its_element": {"La 5d": 0.55, "La 4f": 0.079, "Co 3d": 0.59, "Si 3p": 0.25, "P 3p": 0.16}}, "structure": {"cell": {"a": 3.996, "c": 9.885}, "sites": [["La", "2a", 0, 0, 0], ["Co", "4b", 0, 0.5, 0.2448], ["Si", "2a", 0, 0, 0.3555], ["P", "2a", 0, 0, 0.6404]], "relaxed_in": "r²SCAN", "starting_structure": "a calculated one from the Open Quantum Materials Database"}, "ground_state": {"method": "r²SCAN", "program": "our DFT code", "energy_above_hull_meV_per_atom": 83, "magnetic_order": "ferromagnetic"}, "notes_on_the_results": {"notes": ["Part of La 5d lies far down, among the s bands, which pull its lower mark down to −9.0 eV, so that isn't given as a value.", "Within 1.5 eV of the Fermi level the density of states, per eV and atom and averaged over about 0.1 eV, is highest (1.60) at −1.35 eV. It stays above half of that from −2.23 to −0.38 eV, which reaches beyond those 1.5 eV. Within 1.5 eV of the Fermi level it is lowest (0.29) at +0.75 eV."]}, "run_times": {"this_property": ["Our DFT code, r²SCAN single point with density of states (5 atoms, 10×10×10 k-mesh, 18×18×18 k-mesh for the density of states, spin-polarised): 33 s on 16 vCPUs (AMD EPYC)."]}}